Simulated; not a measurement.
{"formula": "Hf5NiSb3", "space_group": "P6_3/mcm", "property": "relaxed structure and formation energy", "method": {"name": "r²SCAN", "program": "dft", "known_error": "On compounds other than oxides and halides in our tests, it missed measured formation enthalpies by 0.06 eV per atom and volumes by 1.6% on average. Its competing phases and elements may have used one too. Put on one zero, their energies agreed within 0.13 meV per atom in nine of ten, but about one magnetic run in fifty ended in another state."}, "notes": ["A learned potential took the relaxation's first steps, and DFT finished it. No distortion of lower symmetry was looked for, except any that an order of spins or orbitals brings, so the crystal may be unstable against one.", "The values with spin–orbit coupling rest on a further run, with no atom moved. All the others leave it out.", "The hull is built from a list of measured and predicted phases of these elements, in the same method. Most of those were relaxed by a learned potential and then loosely by DFT, which in a few left the potential's cell as it was.", "In our tests the cohesive energies of 22 transition metals missed by 0.4 eV per atom on average, and a compound carries its elements' errors in proportion.", "The states at the Fermi level are averaged over about 0.1 eV.", "A label such as Hf1 counts that element's sites, in the structure's order.", "The formation energy is relative to hcp Hf, ferromagnetic fcc Ni and rhombohedral Sb.", "Our list of phases has no other structure of this formula, so none was compared."], "structure": {"cell": {"a": 8.536, "c": 5.692}, "sites": [["Hf", "4d", "1/3", "2/3", 0], ["Hf", "6g", 0.2552, 0, 0.25], ["Ni", "2b", 0, 0, 0], ["Sb", "6g", 0.6106, 0, 0.25]], "relaxed_in": "r²SCAN", "before_relaxation": {"source": "a calculated one from the Materials Project", "space_group": "P6_3/mcm", "cell": {"a": 8.518, "c": 5.692}, "sites": [["Hf", "4d", "1/3", "2/3", 0], ["Hf", "6g", 0.2549, 0, 0.25], ["Ni", "2b", 0, 0, 0], ["Sb", "6g", 0.611, 0, 0.25]]}}, "values": {"formation_energy_eV_per_atom": -0.581, "energy_above_hull_meV_per_atom": 11, "cohesive_energy_eV_per_atom": 5.48, "band_gap_eV": 0.0, "states_at_fermi_level_per_eV_per_atom": 0.6, "unenhanced_sommerfeld_coefficient_mJ_per_K2_per_mol_of_atoms": 1.41, "density_g_per_cm3": 12.17, "volume_Å3_per_atom": 19.96, "magnetic_order": "none", "formation_energy_with_spin_orbit_eV_per_atom": -0.583, "band_gap_with_spin_orbit_eV": 0.0, "states_at_fermi_level_with_spin_orbit_per_eV_per_atom": 0.57, "dimensions_of_bonding": 3, "is_polar": false, "nearest_neighbours_Å": {"Hf–Ni": 2.6, "Hf–Hf": 2.85, "Hf–Sb": 2.92}, "neighbours": {"Hf1": "8 Hf (2 at 2.85 and 6 at 3.53 Å) and 6 Sb at 3.00 Å", "Hf2": "2 Ni at 2.60 Å (66° apart), 5 Sb (2 at 2.92, 1 at 3.03 and 2 at 3.07 Å) and 8 Hf (4 at 3.53 and 4 at 3.58 Å)", "Ni": "6 Hf at 2.60 Å and 2 Ni at 2.85 Å", "Sb": "9 Hf at 2.92 to 3.07 Å and 2 Sb at 3.42 Å"}, "shortest_distances_of_other_pairs_Å": {"Ni–Sb": 3.62}, "lowest_mixture_of_other_formulas": [{"formula": "Hf6NiSb2", "space_group": "P-62m", "share_of_atoms": 0.529, "formation_energy_eV_per_atom": -0.55, "structure_is_from": "the Materials Project"}, {"formula": "HfSb", "space_group": "Cmcm", "share_of_atoms": 0.327, "formation_energy_eV_per_atom": -0.624, "structure_is_from": "the Materials Project"}, {"formula": "Hf3Ni4Sb4", "space_group": "I-42m", "share_of_atoms": 0.144, "formation_energy_eV_per_atom": -0.67, "structure_is_from": "OQMD"}], "energy_above_that_mixture_meV_per_atom": 11}, "notes_on_the_results": {"notes": ["The relaxed crystal is itself among the listed phases, one from the Materials Project, and the Materials Project or the COD lists a sample in its space group.", "No lower state came from starting with parallel or opposed spins."]}, "run_times": {"relaxation_and_ground_state": ["r²SCAN single point, 5 runs (18 atoms): from 24 s (96 k-points, light settings) to 47 s (96 k-points, spin-polarised, light settings) on 4 vCPUs (AMD EPYC), summing to 3.2 min.", "r²SCAN single point, 5 runs: from 21 s (18 atoms, 96 k-points, spin-polarised, light settings) to 1.8 min (36 atoms, 48 k-points, spin-polarised, light settings) on 16 vCPUs (AMD EPYC), summing to 4.9 min.", "r²SCAN relaxation, 2 runs (18 atoms): 19 s (175 k-points, 5 steps) and 38 s (324 k-points, 4 steps) on 16 vCPUs (AMD EPYC).", "r²SCAN single point with band energies (18 atoms, 175 k-points, bands at 78 k-points): 34 s on 16 vCPUs (AMD EPYC).", "r²SCAN single point with density of states (18 atoms, 80 k-points, 640-point k-mesh for the density of states): 19 s on 16 vCPUs (AMD EPYC).", "r²SCAN+SOC single point with density of states (18 atoms, 80 k-points, 640-point k-mesh for the density of states): 86 s on 16 vCPUs (AMD EPYC).", "Together these used 2.4 vCPU-hours."]}}